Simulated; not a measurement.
{"formula": "MoN2", "space_group": "P6_3/mmc", "property": "band gap under pressure", "method": {"name": "r²SCAN, from cells of slightly less and more volume with the shape and atoms relaxed, at 0 K", "program": "dft", "known_error": "In our tests of r²SCAN on nine mostly stiff crystals without moments, the gap's dE/d ln V was on average 1.0 eV from the measured one and its dE/dP 7 meV per GPa, though a soft crystal's error per GPa can be many times that."}, "notes": ["The remaining notes are on the crystal's structure and ground state.", "The gap in r²SCAN is typically 20 to 30% too narrow, by our tests."], "caution": "Some of these results are doubtful; see the notes after them.", "values": {"gap_slope_with_pressure_meV_per_GPa": -1.1, "gap_slope_with_log_volume_eV": 0.36, "least_direct_gap_slope_with_log_volume_eV": -2.94, "hydrostatic_bulk_modulus_GPa": 337}, "measured": ["Measured on MoN2 (3-layer polytype, R3m): bulk modulus 77 GPa (powder, 300 K, synchrotron XRD in diamond-anvil cell)."], "structure": {"cell": {"a": 2.912, "c": 7.715}, "sites": [["Mo", "2c", "1/3", "2/3", 0.25], ["N", "4e", 0, 0, 0.0893]], "relaxed_in": "r²SCAN", "starting_structure": "a calculated one from the Open Quantum Materials Database"}, "ground_state": {"method": "r²SCAN", "program": "dft", "energy_above_hull_meV_per_atom": 32, "band_gap_eV": 1.24, "magnetic_order": "none"}, "notes_on_the_results": {"notes": ["With 2% less and more volume (steps of 0.02 in ln V), and the shape and atoms relaxed, the pressure changes by +7.03 and −6.45 GPa, which is a bulk modulus of 337 GPa. Each 1% of volume changes a by 0.41% and c by 0.17%.", "The r²SCAN gap changes by −9 meV when squeezed and by +5 meV when stretched, so dE/d ln V is 0.36 eV and dE/dP is −1.1 meV per GPa. The two sides differ, so that slope is rough.", "The least direct gap changes by +60 meV when squeezed and by −58 meV when stretched, so its dE/d ln V is −2.94 eV and its dE/dP is 8.7 meV per GPa.", "A slope of under 1 eV in the volume is within the method's error, so even its sign is unsure."]}, "run_times": {"this_property": ["r²SCAN relaxation in a fixed cell, 5 runs (6 atoms, 845 k-points): from 6 s to 10 s (both of those: 3 steps) on 4 vCPUs (AMD EPYC), summing to 37 s.", "r²SCAN single point with band energies, 3 runs (6 atoms, 192 k-points, bands at 50 k-points): 5 s each on 4 vCPUs (AMD EPYC), summing to 15 s.", "Together these used 3.5 vCPU-minutes."]}}